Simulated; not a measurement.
{"formula": "RuSi", "space_group": "Pm-3m", "property": "Seebeck coefficient against doping and temperature", "of": {"carriers": "electrons"}, "method": {"name": "Boltzmann equation at a constant relaxation time, on r²SCAN's bands with spin–orbit coupling", "program": "The DFT code and BoltzTraP2 26.3.1", "known_error": "In our tests on six undoped semimetals at 300 K, it had the wrong sign in four, and missed the measured coefficients by 9 to 177 μV/K. In later tests with the DFT code on ScAs and WSi₂, whose bands overlap by over 1 eV, it had the right signs, and missed their small coefficients by up to 7 μV/K. Our only test on a doped crystal whose bands overlap by over 0.1 eV in r²SCAN was Cu₃SbSe₄, which is really a semiconductor, and there it missed measured coefficients by up to 340 μV/K."}, "notes": ["Each mass is that of one parabolic band with as many electrons and the same conductivity or Seebeck coefficient. Those are of the electrons alone, and count the undoped crystal's own among them.", "While one sign of carrier conducts, the coefficient depends on how the relaxation time changes with energy, and not on its length. The second set of values has scattering in proportion to the density of states, which in doped crystals missed measurements by more, nearly always falling short, and sometimes had the wrong sign. Among undoped semimetals it had the measured sign in CoSi, NbP, NbAs, TaAs and ScAs, but on r²SCAN's bands not in Fe₂VAl.", "Doping only moves the Fermi level in the static crystal's bands, which is crude at 10²¹ per cm³. Phonon drag and polarons are left out, and whether the crystal can be so doped or so heated isn't calculated.", "The remaining notes are on the crystal's structure and ground state.", "A real form can lie above another if it is made at high pressure or temperature. DFT can also misrank two forms, as r²SCAN puts rutile above anatase, and hcp Co above bcc."], "caution": "Some of these results are doubtful; see the notes after them.", "structure": {"cell": {"a": 2.913}, "sites": [["Ru", "1a", 0, 0, 0], ["Si", "1b", 0.5, 0.5, 0.5]], "relaxed_in": "r²SCAN", "starting_structure": "a calculated one from the Materials Project"}, "values": {"net_doping_per_cm3": [1e+18, 1e+19, 1e+20, 1e+21], "seebeck_coefficient_microvolt_per_K": {"300 K": [-10, -10, -10, -6], "600 K": [-11, -11, -11, -9], "900 K": [-9, -9, -9, -9]}, "seebeck_coefficient_with_scattering_by_density_of_states_microvolt_per_K": {"300 K": [-3, -3, -2, -4], "600 K": [-12, -12, -11, -9], "900 K": [-15, -15, -15, -12]}, "conductivity_over_relaxation_time_1e18_per_ohm_m_s": {"300 K": [610, 610, 620, 690], "600 K": [620, 620, 630, 680], "900 K": [630, 630, 640, 670]}, "undoped_seebeck_coefficient_microvolt_per_K": {"300 K": -10, "600 K": -11, "900 K": -9}, "undoped_seebeck_coefficient_with_scattering_by_density_of_states_microvolt_per_K": {"300 K": -3, "600 K": -12, "900 K": -15}, "undoped_conductivity_over_relaxation_time_1e18_per_ohm_m_s": {"300 K": 610, "600 K": 620, "900 K": 630}, "undoped_carriers_of_each_sign_per_cm3": {"300 K": 1.5e+21, "600 K": 1.6e+21, "900 K": 1.6e+21}, "fermi_level_above_the_conduction_band_bottom_eV": {"300 K": [0.61, 0.61, 0.62, 0.72], "600 K": [0.61, 0.61, 0.62, 0.72], "900 K": [0.61, 0.62, 0.62, 0.72]}, "conductivity_mass_in_electron_masses": {"300 K": [0.097, 0.097, 0.098, 0.11], "600 K": [0.1, 0.1, 0.1, 0.12], "900 K": [0.11, 0.11, 0.11, 0.12]}, "seebeck_mass_in_electron_masses": {"300 K": [0.88, 0.88, 0.87, 0.59], "600 K": [0.77, 0.77, 0.76, 0.57], "900 K": [0.7, 0.7, 0.69, 0.56]}, "highest_power_factor_over_relaxation_time_1e10_W_per_m_K2_s": {"300 K": 6.8, "600 K": 9.0, "900 K": 6.8}, "doping_at_that_power_factor_per_cm3": {"300 K": 2e+20, "600 K": 4e+20, "900 K": 5e+20}, "seebeck_coefficient_at_that_power_factor_microvolt_per_K": {"300 K": -10, "600 K": -12, "900 K": -10}, "overlap_of_these_bands_eV": 1.34}, "ground_state": {"method": "r²SCAN", "program": "dft", "energy_above_hull_meV_per_atom": 10, "magnetic_order": "none"}, "notes_on_the_results": {"notes": ["The undoped crystal's own electrons and holes change the coefficient by 10 μV/K or more up to 10²¹ per cm³ at 300 K, up to 10²¹ at 600 K and up to 10²¹ at 900 K, and the second set's often at heavier doping and lower temperature too. Those values hang on the overlap, and on giving electrons and holes the same relaxation time. HSE06 gives these bands no gap.", "The bands have an overlap of 1.34 eV, against an overlap of 1.32 eV without spin–orbit coupling. A narrow gap or an overlap can change much with the method, and these results with it.", "Within 0.3 eV of their bottom, the conduction bands have minima at a point near k = (0.38, 0.37, 0.38) (8 valleys). Here k is in the reciprocal axes of the conventional cell. Valleys with a barrier of under 15 meV between them count as one.", "BoltzTraP2 interpolated the bands from 801 k-points that symmetry leaves distinct, and misses further points in and around the overlap by about 12 meV.", "If the real crystal has a gap, even HSE06 may leave it too narrow or closed, since the structure was relaxed without one, which can move the bonds that set it.", "The undoped values hang on the overlap, and the coefficient above all on the assumption that electrons and holes have the same relaxation time.", "The highest power factor is sought among the dopings of 10¹⁷ to 10²¹ per cm³ that give the coefficient the carriers' own sign, and leave the Fermi level within 0.5 eV of the overlap. At 300, 600 and 900 K its coefficient is under 100 μV/K in size, so the carriers' own conduction of heat would leave a poor thermoelectric.", "The remaining notes are on the crystal's structure and ground state.", "The crystal lies 10 meV per atom above another structure of this formula, one from the Materials Project in space group P2_13."]}, "run_times": {"this_property": ["r²SCAN+SOC single point with band energies, 4 runs (2 atoms, 2,048 k-points): from 10 s (bands at 263 k-points) to 16 s (bands at 70 k-points) on 4 vCPUs, summing to 47 s.", "BoltzTraP2, band interpolation and Boltzmann transport (2 atoms, 5 bands, 801 irreducible k-points): 99 s on 4 vCPUs (AMD EPYC).", "BoltzTraP2, band interpolation and search for valleys (2 atoms, 5 bands, 801 irreducible k-points): 75 s on 4 vCPUs (AMD EPYC).", "Together these used 15 vCPU-minutes."]}}